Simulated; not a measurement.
{"formula": "Bi5Rh2O12", "space_group": "C2/m", "property": "magnetic ground state among collinear orders", "method": {"name": "r²SCAN", "program": "dft", "known_error": "On oxides and halides that come out as metals without a U in our tests, it told rightly whether a magnet has a net moment or is an antiferromagnet in 25 of 44, and gave moments to 32 of 38 that have no magnetic order. Its competing phases and elements may have used any of our builds. Put on one zero, their energies agreed within 0.13 meV per atom in nine of ten, but about one magnetic run in fifty ended in another state."}, "notes": ["The values leave out spin–orbit coupling."], "values": {"magnetic_order": "none", "kind_of_order_is_decided_in_this_method": true, "net_moment_μB_per_formula_unit": 0.0}, "structure": {"cell": {"a": 12.602, "b": 6.037, "c": 7.364, "beta": 106.76}, "sites": [["Bi", "2a", 0, 0, 0], ["Bi", "4i", 0.3043, 0, 0.6601], ["Bi", "4i", 0.3067, 0, 0.1446], ["Rh", "4h", 0, 0.2466, 0.5], ["O", "4i", 0.001, 0, 0.3239], ["O", "4i", 0.4975, 0, 0.6801], ["O", "8j", 0.1548, 0.25, 0.0807], ["O", "8j", 0.1627, 0.2624, 0.582]], "relaxed_in": "r²SCAN", "starting_structure": "a calculated one from the Alexandria database"}, "ground_state": {"method": "r²SCAN", "program": "dft", "energy_above_hull_meV_per_atom": 36}, "notes_on_the_results": {"notes": ["No lower state came from starting with parallel or opposed spins."]}}